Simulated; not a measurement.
{"formula": "K2Ca6Si4O15", "space_group": "P2/c", "property": "band gap", "method": {"name": "HSE06, without phonons or spin–orbit coupling, but for the values that name the coupling", "program": "dft"}, "notes": ["Coordinates of k are in the reciprocal axes of the conventional cell."], "structure": {"cell": {"a": 7.381, "b": 5.544, "c": 17.156, "beta": 90.33}, "sites": [["K", "4g", 0.0265, 0.2474, 0.417], ["Ca", "2e", 0, 0.7034, 0.25], ["Ca", "2f", 0.5, 0.6505, 0.25], ["Ca", "4g", 0.2455, 0.261, 0.5909], ["Ca", "4g", 0.4898, 0.2342, 0.4194], ["Si", "4g", 0.2241, 0.2114, 0.2369], ["Si", "4g", 0.2673, 0.2492, 0.9341], ["O", "2e", 0, 0.2574, 0.25], ["O", "4g", 0.0726, 0.252, 0.8876], ["O", "4g", 0.2464, 0.072, 0.7156], ["O", "4g", 0.2751, 0.0256, 0.9979], ["O", "4g", 0.2732, 0.3903, 0.1646], ["O", "4g", 0.2935, 0.4937, 0.9867], ["O", "4g", 0.3224, 0.3141, 0.3129], ["O", "4g", 0.4473, 0.2075, 0.8806]], "relaxed_in": "r²SCAN", "starting_structure": "a calculated one from the Open Quantum Materials Database"}, "values": {"band_gap_eV": 6.66, "gap_type": "direct", "valence_top_at": "Γ", "conduction_bottom_at": "Γ", "least_direct_gap_eV": 6.66, "band_gap_with_spin_orbit_eV": 6.66}, "ground_state": {"method": "r²SCAN", "program": "dft", "energy_above_hull_meV_per_atom": 0, "band_gap_eV": 5.65, "magnetic_order": "none"}, "notes_on_the_results": {"notes": ["The valence bands are as high at a point near k = (0, 0.17, 0), to within 0.01 eV.", "Spin–orbit coupling doesn't change the gap in r²SCAN on this structure, and so is taken not to change HSE06's."], "on_the_method": {"known_error": "In our tests on 19 crystals other than halides to which it gave over 6 eV, HSE06 missed the measured gap, mostly an edge of absorption, by 0.65 eV on average, and was usually too narrow."}}, "run_times": {"this_property": ["HSE06 single point with band energies (54 atoms, 8 k-points, bands at 6 k-points): 54 s on 16 vCPUs (AMD EPYC).", "r²SCAN+SOC single point with band energies (54 atoms, 12 k-points, with a search for the band edges over many further k-points): 35 s on 16 vCPUs (AMD EPYC).", "Together these used 24 vCPU-minutes.", "Of these, the runs added for a study of the band edges with spin–orbit coupling (methods run: r²SCAN+SOC) used 9.3 vCPU-minutes.", "A calculation may also rest on runs that weren't added for it."]}}